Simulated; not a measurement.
{"formula": "Zr6CoAl2", "space_group": "P-62m", "property": "Bader charges", "method": {"name": "r²SCAN, with Bader's analysis of the density", "program": "our DFT code", "known_error": "In our tests on over 100 crystals, our DFT code's and VASP's mean charges of an element differed by 0.01 e in the median, and by about 0.3 e at most, in perchlorates, where our DFT code's match a calculation with all the electrons."}, "notes": ["Sites are numbered by element in the order of the structure's list, and are given only where an element's atoms differ by 0.05 e or more.", "A Bader charge is not an oxidation state: in a salt it's usually smaller, and in an alloy it also counts how the atoms share the space.", "Our own script averages the atoms' charges, and gives any maximum of the density on a bond between two like atoms of a non-metal or metalloid to those atoms.", "Electrons between the atoms, as in an electride, count as an atom's unless the density has a maximum there.", "The remaining notes are on the crystal's structure and ground state.", "r²SCAN puts the magnetic metals Cr, Fe and Co too low in energy beside many of their compounds, so one that has been made can seem unstable, most of all where that element is among its competing phases."], "caution": "The crystal's structure or ground state is in some doubt; see the notes after the results.", "structure": {"cell": {"a": 7.929, "c": 3.336}, "sites": [["Zr", "3f", 0.4018, 0, 0], ["Zr", "3g", 0.752, 0, 0.5], ["Co", "1a", 0, 0, 0], ["Al", "2d", "1/3", "2/3", 0.5]], "relaxed_in": "r²SCAN", "starting_structure": "a calculated one from the Materials Project"}, "values": {"mean_charges_e": {"Zr": 0.85, "Co": -2.12, "Al": -1.49}, "charges_of_unlike_sites_e": {"Zr1": 0.8, "Zr2": 0.9}, "mean_basin_volumes_Å3": {"Zr": 18.4, "Co": 21.3, "Al": 24.9}}, "ground_state": {"method": "r²SCAN", "program": "our DFT code", "energy_above_hull_meV_per_atom": 9, "magnetic_order": "ferromagnetic", "kind_of_order_is_decided_in_this_method": false}, "notes_on_the_results": {"notes": ["The remaining notes are on the crystal's structure and ground state.", "The magnetic order is undecided, since the lowest states are too close to rank with confidence. DFT often gives a metal weak moments that the real one lacks, so this one's may not be real."]}, "run_times": {"this_property": ["Our DFT code, r²SCAN single point with Bader charges (9 atoms, 735 k-points, spin-polarised): 42 s on 16 vCPUs (AMD EPYC)."]}}